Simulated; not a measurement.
{"fragment": "MeCp", "formula": "C6H7", "abbreviations": {"MeCp": "methylcyclopentadienyl, C6H7"}, "face": "Ru(0001)", "about": "Part of a network of reactions for the thermal atomic layer deposition of Ru on itself. The slab was cut from the crystal at rev-vdW-DF2's lattice (a = 2.711, c = 4.276 Å), and is 6.4 Å thick, with its lowest 50% of atoms held. In rev-vdW-DF2's tests of this slab with Cl, CO and an adatom, a finer k-mesh than the energies' moved an energy of adsorption by up to 0.01 eV (0.5%), a wider cell (where the site was the same) by 0.01 eV (0.6%), and more held layers by 0.07 eV (3.3%), where the percentages are of those energies' mean size.", "method": "Plane-wave PAW DFT. rev-vdW-DF2 made the structures and vibrations, from starts that learned potentials proposed, and r²SCAN+rVV10, optB88-vdW and RPBE are single points on those structures. optB88-vdW is close kin to rev-vdW-DF2, so their agreement shows little, and RPBE has no dispersion, so it binds large fragments too weakly. A star marks what is adsorbed. Each fragment is alone in its cell on a clean face, where a film that grows is crowded and rough. Energies are electronic, with no zero-point energy unless they say so. The slab is Ru64, with its lowest 32 atoms held, in a cell of 1.02 nm² by 22.5 Å, with a dipole correction. Its k-mesh is 2×2 shifted for structures and 3×3 shifted for energies, which are extrapolated from a Gaussian smearing of 0.2 eV. Each energy had a search for lower electronic states. rev-vdW-DF2's also tested for a magnet, and the other methods have spin only where it found one. Free molecules and solids were relaxed in rev-vdW-DF2 too, in cells and meshes of their own, and each method has one cutoff for them and the slab. Atoms count as bonded within 1.22 times the sum of their covalent radii plus 0.1 Å, and hollows of different stacking aren't told apart. Wavenumbers are with the slab held still, so by the reduced mass the stretch of a bond to one of its atoms is too low, by up to about half where that atom is much the lighter.", "search": "The learned potential PET-MAD relaxed 112 starts, which were made by docking it at random sites. It then tried 96 changes to the lowest. Another learned potential relaxed 144 more starts. DFT relaxed 4 of the proposed structures.", "known_errors": ["Against 9 binding energies of H, O and small molecules on Ru, Rh and Ir, derived from measurements, the mean absolute error was 0.33 eV (29% of the mean size) in rev-vdW-DF2, 0.49 (43%) in r²SCAN+rVV10, 0.33 (29%) in optB88-vdW and 0.29 (25%) in RPBE. In rev-vdW-DF2, all of them were too strong. RPBE's error is mostly that of NH₃ and two alkanes, which it binds too weakly or not at all. In rev-vdW-DF2, 7 differences between them of over 0.2 eV (0.61 on average) were 25% off, and 100% had the right sign. So rev-vdW-DF2 missed our pass mark (0.2 eV and 25%, with differences under 50% off and 85% right in sign). Trends between faces are barely tested. No measured case had a halogen, a precursor or a large ligand, or was on Mo or a compound.", "A random 75 early fragments were searched again, about three times as hard and from another seed. In rev-vdW-DF2 that found a state over 0.1 eV lower (3% of a mean formation energy) in 6 of them, by at most 0.8 eV. The larger ones among them had had about 50 to 65 starts on PET-MAD, where later ones have 112."], "first_starts_that_became_something_else_on_PET-MAD": {"cyclo[C(CH3)CCHCHCH]* + H*": 10, "cyclo[C(CH3)CHCCCH]* + 2 H*": 1}, "formation_energy_eV": {"reaction": "6 CH4(g) → (MeCp)* + 8.5 H2(g)", "rev-vdW-DF2": 4.0, "r²SCAN+rVV10": 4.53, "optB88-vdW": 4.13, "RPBE": 6.34, "range": "2.34 eV, 49% of their mean size (0.53 eV without RPBE)", "signs": "agree"}, "in_rev-vdW-DF2": {"bonded": "C to 1 Ru (×5)", "bonds_to_the_slab_Å": {"C5–Ru(s)": [2.15], "C6–Ru(s)": [2.4], "C8–Ru(s)": [2.23], "C10–Ru(s)": [2.2], "C12–Ru(s)": [2.45]}, "own_bonds_Å": {"C1–C5": 1.51, "C5–C6": 1.47, "C6–C8": 1.44, "C8–C10": 1.48, "C5–C12": 1.47, "C10–C12": 1.44}, "bader_charge_e": -0.34, "bader_charges_e": {"C1": 0.03, "C5": -0.09, "C6": -0.14, "C8": -0.12, "C10": -0.13, "C12": -0.14}, "work_function_eV": {"clean": 5.3, "with_it": 4.36}, "d_band_centre_of_the_bonded_atoms_when_clean_eV": -1.46, "largest_move_of_a_slab_atom_Å": 0.07, "wavenumbers_cm-1": "43 74 102 194 233 248 258 339 352 557 574 650 728 738 750 807 855 875 924 934 987 1002 1017 1140 1184 1247 1271 1319 1348 1358 1405 1425 2886 2944 2964 3020 3047 3082 3095", "poses_and_their_eV_above_it_on_the_structures_mesh": [["C to 1 Ru (×5)", 0.0], ["C to 1 Ru (×5)", 0.02]], "structure_Å": "C1 0.00 0.00 2.96; H2 -0.01 -0.24 4.04; H3 0.88 0.64 2.76; H4 -0.90 0.59 2.73; C5 0.04 -1.27 2.14; C6 -1.08 -2.21 2.14; H7 -2.08 -1.92 2.49; C8 -0.59 -3.56 2.19; H9 -1.14 -4.38 2.66; C10 0.89 -3.50 2.17; H11 1.51 -4.25 2.65; C12 1.25 -2.10 2.10; H13 2.23 -1.72 2.43; Ru(s) 0.10 -1.03 0.01; Ru(s) -1.26 -3.41 0.07; Ru(s) 1.46 -3.42 0.05"}, "run_times": ["a search for a fragment's poses with the learned potential PET-MAD (77 atoms): 530 s on 16 vCPUs (AMD EPYC).", "relaxations with a learned potential, and not DFT (77 atoms): 12 s on one shared H100.", "rev-vdW-DF2 relaxation of a slab, 5 runs (64 to 77 atoms): 29 to 2,133 s each on 16 vCPUs (AMD EPYC, Intel Xeon).", "rev-vdW-DF2 single point on a slab, with a search for lower electronic states, 3 runs (64 to 77 atoms): 16 to 310 s each on 16 vCPUs (AMD EPYC).", "r²SCAN+rVV10 single point on a slab, with a search for lower electronic states, 2 runs (64 to 77 atoms): 130 to 152 s each on 16 vCPUs (AMD EPYC).", "optB88-vdW single point on a slab, with a search for lower electronic states, 2 runs (64 to 77 atoms): 32 to 69 s each on 16 vCPUs (AMD EPYC, Intel Xeon).", "RPBE single point on a slab, with a search for lower electronic states, 2 runs (64 to 77 atoms): 24 to 132 s each on 16 vCPUs (AMD EPYC, Intel Xeon).", "rev-vdW-DF2 force constants of an adsorbate by finite differences in the DFT code, 3 runs (77 atoms): 299 to 649 s each on 16 vCPUs (AMD EPYC, Intel Xeon)."]}